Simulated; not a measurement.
{"formula": "Rb2CuZn3F12", "space_group": "P2_1/m", "property": "magnetic ground state among collinear orders", "method": {"name": "r²SCAN", "program": "dft", "known_error": "On oxides and halides that come out as metals without a U in our tests, it told rightly whether a magnet has a net moment or is an antiferromagnet in 25 of 44, and gave moments to 32 of 38 that have no magnetic order. Its competing phases and elements may have used any of our builds. Put on one zero, their energies agreed within 0.13 meV per atom in nine of ten, but about one magnetic run in fifty ended in another state."}, "notes": ["The moments are spins alone, and a site's is that within a sphere whose radius is about 0.4 of its atom's shortest bond.", "A label such as Zn3 counts that element's sites, in the structure's order.", "The polarisation is averaged over about 0.1 eV.", "Without a U, r²SCAN can turn an insulating oxide or halide with moments into a metal.", "r²SCAN can give a metal moments that are too large, or that the real one lacks, and can choose the wrong order."], "caution": "Some of these results are doubtful; see the notes after them.", "values": {"magnetic_order": "ferromagnetic", "kind_of_order_is_decided_in_this_method": true, "net_moment_μB_per_formula_unit": 1.19, "magnetisation_T": 0.053, "site_moments_μB": {"Cu": 1.15, "Zn3": -0.07, "Zn2": -0.08, "Zn1": -0.09, "F6": 0.11, "F8": 0.09, "F2": 0.11, "F4": 0.1, "F7": -0.05, "F5": -0.06, "F1": -0.06, "F3": -0.06}, "spin_polarisation_at_fermi_level_percent": 58, "list_of_orders": [{"order": "parallel spins", "energy_meV_per_magnetic_atom": 0}, {"order": "spins opposed in 1/3 of the Cu–Cu pairs at 7.16 Å and 1/3 at 7.27 Å", "energy_meV_per_magnetic_atom": 7.4}, {"order": "spins opposed in 2/3 of the Cu–Cu pairs at 7.16 Å and 1/3 at 7.27 Å", "energy_meV_per_magnetic_atom": 12.0}, {"order": "spins opposed in 2/3 of the Cu–Cu pairs at 7.16 Å and 2/3 at 7.27 Å", "energy_meV_per_magnetic_atom": 24}]}, "structure": {"cell": {"a": 7.189, "b": 7.174, "c": 10.109, "beta": 91.42}, "sites": [["Rb", "2e", 0.0065, 0.25, 0.6277], ["Rb", "2e", 0.5141, 0.25, 0.8723], ["Cu", "2e", 0.7124, 0.25, 0.2298], ["Zn", "2a", 0, 0, 0], ["Zn", "2d", 0.5, 0, 0.5], ["Zn", "2e", 0.2201, 0.25, 0.2659], ["F", "2e", 0.0411, 0.25, 0.9362], ["F", "2e", 0.4643, 0.25, 0.1667], ["F", "2e", 0.5306, 0.25, 0.5716], ["F", "2e", 0.9491, 0.25, 0.3138], ["F", "4f", 0.163, 0.0351, 0.1517], ["F", "4f", 0.2335, 0.5673, 0.8969], ["F", "4f", 0.2669, 0.0638, 0.404], ["F", "4f", 0.3463, 0.5519, 0.6566]], "relaxed_in": "r²SCAN", "starting_structure": "a calculated one from the Alexandria database"}, "ground_state": {"method": "r²SCAN", "program": "dft", "energy_above_hull_meV_per_atom": 0}, "notes_on_the_results": {"notes": ["By their coarse meshes of k-points, the list's energies can be several meV off.", "The crystal's relaxation began in space group R-3m with 18 atoms in the primitive cell, and didn't keep that symmetry.", "This is the lowest state found from eight collinear starts. The list's distances and energies, per Cu, are from rougher runs with fewer k-points, on the structure to which parallel spins first relaxed. With the two compared states relaxed and with the full k-points, the best other state lies 6.8 meV per Cu higher. The best other state turns over less often than the simplest orders do, as with two layers up and two down, or unevenly, as with one spin in four. Against parallel spins, the lowest of the simplest lies at +24 meV per Cu in the rougher runs. The list leaves out further states, from +25 up.", "Parallel spins gain 13.0 meV per Cu on leaving the crystal's symmetry, under which the electrons share a degenerate level's orbitals equally. That comes from filling some of those orbitals rather than others, together with the distortion, and mostly from the filling if the atoms hardly move.", "The ground state's Fermi level lies about 0.5 eV below a gap of about 1.0 eV, with 2 holes between them for every 36 atoms. It isn't a half-metal: the minority spin has a gap of 1.39 eV, but the Fermi level lies 0.07 eV below it."]}}